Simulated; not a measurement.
{"subject": "Diffusion of one Ti adatom on graphene under 1.5% of biaxial tension", "series": ["Adatoms on graphene under 1.5% of biaxial tension, in which the adatom changes", "Ti adatoms on graphene, under strain, in which the biaxial strain changes"], "substrate": "The cell has C₅₀ and one adatom, in 12.46 × 12.46 Å at 60°, and is 15.5 Å high. The sheet is free-standing, with no atom held, and its unstrained r²SCAN+rVV10 lattice constant is 2.455 Å. The clean slab was relaxed in each semilocal method, also from one random shake, which found nothing lower by over 0.02 eV.", "method": {"r²SCAN+rVV10": "Plane-wave PAW in the DFT code, with a cutoff of 450 eV (the middle of a smooth one), 4 × 4 k-points centred on Γ, Gaussian smearing of 0.05 eV extrapolated to zero, and a dipole correction. Spin is collinear, with a free moment. Each site and saddle is converged to 0.03 eV/Å on DFT's own forces, and each saddle's DFT curvature along its path is negative or nearly zero, unless a doubt says otherwise. Forces had an SCF tolerance of 1e-6 eV an atom, which is looser than the default. Each energy had the default, and the program's search for lower electronic states.", "rev-vdW-DF2": "Converged in the same way at its own lattice constant (+0.4%), with a cutoff of 420 eV. Its points began at r²SCAN+rVV10's, and it had no search of its own for other sites or paths.", "PBEsol": "Converged in the same way at its own lattice constant (+0.2%), with a cutoff of 420 eV. Its points began at r²SCAN+rVV10's, and it had no search of its own for other sites or paths.", "search": "The learned potential PET-MAD-S v1.6.0 and then PET-OMat-S v1.0.0, corrected to this case's 12 r²SCAN+rVV10 points, proposed the structures. From 4 unlike places it found 1 site and traced 1 path between sites. Exchange with the surface's atoms isn't covered. Every energy here is DFT's, but which sites a saddle joins, and the stability of each point in other directions, rest on that corrected potential.", "left_out": "The energies have no zero-point or thermal part, and no spin–orbit coupling. The cell is neutral, and the surface has no defects but those named."}, "known_errors": ["Against 87 measured barriers on flat faces, mostly of metals, r²SCAN+rVV10's median error is 26% (0.08 eV), more often too high than too low, which misses our mark of 20%. Between cases that share an adatom or a substrate and differ by over 0.1 eV, it has the right order in 169 of 186 pairs, with a mean error of 47% of the mean difference. The measurements have errors too, and those of different laboratories sometimes differ severalfold. Only 9 of them aren't on metals (Ge(001), Si(001), TiO2(110), graphene), and there the median error is 31% (0.09 eV), or 26% in PBEsol.", "Against 26 measured adsorption energies of metal atoms, nearly all on metals, r²SCAN+rVV10's median error is 26% (0.53 eV; always guessing the measured median gives 15%), and it binds too strongly in 21. That misses our mark of 10%.", "A harder search from other starts, begun on another potential, was made for 10 random cases of this sort. It changed 1 of 8 barriers by over 0.03 eV (+0.03 eV), and 1 more had a value in only one of the searches. Rearranged structures are only met by chance, and it met one over 0.1 eV below the usual search's lowest in none of those cases. In one its lowest site was 0.4 eV (15%) higher.", "In 5 random cases on sheets, a wider cell changed barriers by a mean of 0.01 eV (2% of their mean size) and at most 0.02 eV, and adsorption energies by a mean of 0.03 eV (1% of their mean size) and at most 0.08 eV. In 1 case the larger cell gave no barrier."], "meanings": "An adsorption energy is from the clean slab and the free atom, and is negative where the atom binds. A barrier for hopping is the highest saddle on the lowest route that was found from the adatom's lowest site to a copy of it, less that site's energy. A structure counts as rearranged, and not as a site, if an atom of the slab has left its place, or if the adatom lies over 2 Å below where it would touch the slab from above (by covalent radii).", "energies_eV": {"barrier for hopping, in the easiest direction": {"r²SCAN+rVV10": 0.381}, "adsorption energy": {"r²SCAN+rVV10": -1.631}}, "agreement_between_methods": ["The barrier for hopping spans 0.326 eV among these 3 methods, or 60% of their mean size.", "The adsorption energy spans 0.647 eV among these 3 methods, or 33% of their mean size.", "They agree on the sign of each energy that more than one of them gives."], "rates_per_second": {"about": "At 25, 100, 250 and 400 °C, for crossing one copy of that saddle from the site that its barrier counts from, by transition-state theory with no tunnelling or recrossing. The prefactors haven't been checked against measurements, and an error of 0.1 eV in a barrier changes a rate 49-fold at 25 °C and 5.6-fold at 400 °C.", "hopping, in the easiest direction": {"prefactor": "6.2e12, 7.8e12, 1.1e13, 1.4e13 (assumed to be kT/h, so these rates may be tenfold off or more)", "r²SCAN+rVV10": "2.3e6, 5.6e7, 2.3e9, 2.0e10", "rev-vdW-DF2": "4.3e3, 3.7e5, 6.5e7, 1.2e9", "PBEsol": "7.0e0, 2.2e3, 1.7e6, 7.1e7", "fastest_over_slowest": "3.2e5, 2.5e4, 1.4e3, 2.8e2"}}, "routes_in_r²SCAN+rVV10": {"barrier for hopping, in the easiest direction": "Routes of this height span the whole plane. On the corrected potential one of them has 1 move, of 2.5 Å, and advances by (1.2, 2.2) Å."}, "sites_and_saddles_in_r²SCAN+rVV10": {"lowest site": {"place": "a hexagon's centre", "nearest_neighbours_A": "6 C at 2.35", "height_over_the_clean_slab's_outermost_atom_A": 1.83, "most_displaced_atom_of_the_slab": "C, by 0.02 Å", "adatom's_Bader_charge_e": 0.91, "adatom's_Hirshfeld_moment_muB": 2.53, "cell's_moment_muB": 3.25, "change_in_the_work_function_eV": -0.93, "atoms_around_the_adatom_A": "Ti 0.00 0.00 0.00; C -1.25 0.73 -1.85; C 0.00 1.45 -1.85; C -1.25 -0.72 -1.85; C 1.26 0.73 -1.85; C 0.00 -1.45 -1.85; C 1.26 -0.72 -1.85; C -2.50 1.45 -1.83; C -2.50 -1.45 -1.83; C 0.00 2.89 -1.83; C 0.00 -2.89 -1.83; C 2.51 1.45 -1.83; C 2.51 -1.45 -1.83"}, "saddle of the hop": {"energy_over_the_lowest_site_eV": 0.381, "place": "the site above C", "nearest_neighbours_A": "1 C at 2.22, 1 C at 2.58, 1 C at 2.59, 1 C at 2.60", "height_over_the_clean_slab's_outermost_atom_A": 2.12, "most_displaced_atom_of_the_slab": "C, by 0.10 Å", "adatom's_Bader_charge_e": 0.7, "adatom's_Hirshfeld_moment_muB": 2.87, "cell's_moment_muB": 3.25, "change_in_the_work_function_eV": -0.96, "adatom's_rough_share_of_the_motion_along_the_path": 0.98, "atoms_around_the_adatom_A": "Ti 0.00 0.00 0.00; C -0.03 0.01 -2.22; C 1.23 -0.72 -2.15; C -0.03 1.46 -2.15; C -1.28 -0.71 -2.15; C 2.47 0.01 -2.13; C 1.22 -2.16 -2.13; C 1.22 2.17 -2.12; C -1.28 -2.16 -2.13; C -1.28 2.17 -2.12; C -2.53 0.01 -2.13; C 2.47 1.45 -2.13; C -0.03 -2.88 -2.13; C -2.53 1.45 -2.13"}}, "clean_surface": {"work_function_eV": {"r²SCAN+rVV10": 4.4, "rev-vdW-DF2": 4.52, "PBEsol": 4.44}}, "free_atom": {"moment_muB": {"r²SCAN+rVV10": 4.0, "rev-vdW-DF2": 3.5, "PBEsol": 4.0}, "note": "Each is that method's lowest state, while the real atom has 2 unpaired electrons (by ASE's table)."}, "run_times": ["r²SCAN+rVV10 scan of a sheet's lattice constant in the DFT code (2 atoms): 6 s on 8 vCPUs (AMD EPYC).", "r²SCAN+rVV10 relaxation of a clean slab (50 atoms): 68 s on 16 vCPUs (AMD EPYC).", "search for sites and paths on the learned potential PET-MAD-S v1.6.0 (51 atoms): 85 s on 8 vCPUs (AMD EPYC).", "r²SCAN+rVV10 single points that steer the search in the DFT code, 3 runs (51 atoms): 15 to 16 s each on one H100.", "search for sites and paths on the learned potential PET-OMat-S v1.0.0, corrected to the DFT points so far, 3 runs (51 atoms): 57 to 109 s each on 8 vCPUs (AMD EPYC, Intel Xeon).", "r²SCAN+rVV10 points that settle a minimum, and its search for lower states, in the DFT code (51 atoms): 35 s on one H100.", "r²SCAN+rVV10 points that settle a saddle, and its search for lower states, in the DFT code (51 atoms): 60 s on one H100.", "r²SCAN+rVV10 single point of a clean slab, with the search for lower states, in the DFT code (50 atoms): 101 s on 16 vCPUs (AMD EPYC 9755).", "r²SCAN+rVV10 states of a free atom in the DFT code (1 atoms): 146 s on 8 vCPUs (AMD EPYC).", "r²SCAN+rVV10 single points for the adatom's vibrations in the DFT code, 2 runs (51 atoms): 24 to 26 s each on one H100.", "rev-vdW-DF2 scan of a sheet's lattice constant in the DFT code (2 atoms): 8 s on 8 vCPUs (AMD EPYC).", "rev-vdW-DF2 relaxation of a clean slab, 2 runs (50 atoms): 16 to 92 s each on 16 vCPUs (AMD EPYC, AMD EPYC 9755).", "rev-vdW-DF2 single point of a clean slab, with the search for lower states, in the DFT code (50 atoms): 80 s on 16 vCPUs (AMD EPYC 9755).", "rev-vdW-DF2 states of a free atom in the DFT code (1 atoms): 72 s on 8 vCPUs (AMD EPYC).", "rev-vdW-DF2 points that settle a minimum, and its search for lower states, in the DFT code (51 atoms): 32 s on one H100.", "rev-vdW-DF2 points that settle a saddle, and its search for lower states, in the DFT code (51 atoms): 46 s on one H100.", "PBEsol scan of a sheet's lattice constant in the DFT code (2 atoms): 5 s on 8 vCPUs (AMD EPYC).", "PBEsol relaxation of a clean slab, 2 runs (50 atoms): 7 to 94 s each on 16 vCPUs (AMD EPYC, AMD EPYC 9755).", "PBEsol single point of a clean slab, with the search for lower states, in the DFT code (50 atoms): 57 s on 16 vCPUs (AMD EPYC 9755).", "PBEsol states of a free atom in the DFT code (1 atoms): 24 s on 8 vCPUs (AMD EPYC).", "PBEsol points that settle a minimum, and its search for lower states, in the DFT code (51 atoms): 31 s on one H100.", "PBEsol points that settle a saddle, and its search for lower states, in the DFT code (51 atoms): 93 s on one H100."]}